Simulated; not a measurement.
{"formula": "C13H15NO3", "space_group": "Cc", "property": "relaxed structure and formation energy", "method": {"name": "r²SCAN+rVV10", "program": "dft", "known_error": "On molecular and organic crystals with hydrogen in our tests, none with a Hubbard U, it put 14 formation energies 0.1 eV per atom below their measured enthalpies, and made volumes 5% too small, on average. Its competing phases and elements may have used any of our builds. Put on one zero, their energies agreed within 0.13 meV per atom in nine of ten, but about one magnetic run in fifty ended in another state."}, "notes": ["The hull is built from a list of measured and predicted phases of these elements, in the same method. Most of those were relaxed by a learned potential and then loosely by DFT, which in a few left the potential's cell as it was.", "The formation energy leaves out zero-point energy, which matters with so much hydrogen.", "The cohesive energy is relative to free atoms, and not to free molecules.", "An organic compound can lie far above the hull and still keep, since its bonds change only over high barriers.", "The groups are judged by their atoms' distances, and leave out bonds to metals.", "A label such as C1 counts that element's sites, in the structure's order.", "The formation energy is relative to graphite, H₂ molecules, O₂ molecules and N₂ molecules.", "Our list of phases has no other structure of this formula, so none was compared.", "In a crystal of molecules, the gap in r²SCAN+rVV10 was typically 35 to 45% narrower than by G₀W₀ in our tests."], "structure": {"cell": {"a": 12.489, "b": 12.255, "c": 7.328, "beta": 87.96}, "sites": [["C", "4a", 0, 0.0422, 0], ["C", "4a", 0.0328, 0.337, 0.0301], ["C", "4a", 0.0493, 0.2257, 0.0612], ["C", "4a", 0.087, 0.413, 0.1323], ["C", "4a", 0.1192, 0.1919, 0.1945], ["C", "4a", 0.1563, 0.3803, 0.2664], ["C", "4a", 0.1723, 0.2693, 0.2981], ["C", "4a", 0.1875, 0.2335, 0.6333], ["C", "4a", 0.2454, 0.2336, 0.4453], ["C", "4a", 0.2919, 0.1182, 0.8456], ["C", "4a", 0.3177, 0.3049, 0.8524], ["C", "4a", 0.3744, 0.1364, -0.012], ["C", "4a", 0.3907, 0.2599, -0.0059], ["H", "4a", 0.0801, 0.0097, 0.9684], ["H", "4a", 0.076, 0.4994, 0.1063], ["H", "4a", 0.1346, 0.1061, 0.2173], ["H", "4a", 0.1285, 0.168, 0.6453], ["H", "4a", 0.1477, 0.3117, 0.6589], ["H", "4a", 0.1999, 0.4408, 0.3422], ["H", "4a", 0.2758, 0.1514, 0.4178], ["H", "4a", 0.3133, 0.2895, 0.4513], ["H", "4a", 0.3443, 0.1004, 0.1162], ["H", "4a", 0.3694, 0.2967, 0.1261], ["H", "4a", 0.4471, 0.0925, 0.945], ["H", "4a", 0.4403, 0.4976, 0.4186], ["H", "4a", 0.4726, 0.2843, 0.9573], ["H", "4a", 0.4785, 0.4702, 0.644], ["H", "4a", 0.4787, 0.1382, 0.4252], ["O", "4a", -0.0049, 0.1556, 0.9548], ["O", "4a", 0.2553, 0.0318, 0.795], ["O", "4a", 0.3067, 0.3989, 0.805], ["N", "4a", 0.2627, 0.2184, 0.7774]], "relaxed_in": "r²SCAN+rVV10", "before_relaxation": {"source": "a measured one from the Crystallography Open Database", "space_group": "Cc", "cell": {"a": 12.872, "b": 12.588, "c": 7.452, "beta": 90.83}, "sites": [["C", "4a", 0, 0.0627, 0], ["C", "4a", 0.0444, 0.3452, 0.0524], ["C", "4a", 0.0565, 0.2372, 0.0803], ["C", "4a", 0.0996, 0.4152, 0.1584], ["C", "4a", 0.1222, 0.2001, 0.2152], ["C", "4a", 0.1655, 0.379, 0.2925], ["C", "4a", 0.1769, 0.2716, 0.3228], ["C", "4a", 0.1966, 0.2365, 0.6523], ["C", "4a", 0.2482, 0.232, 0.4713], ["C", "4a", 0.2951, 0.1173, 0.8609], ["C", "4a", 0.3261, 0.2968, 0.8805], ["C", "4a", 0.3761, 0.1304, 0.0063], ["C", "4a", 0.3965, 0.2489, 0.0193], ["H", "4a", 0.0686, 0.0343, 0.9866], ["H", "4a", 0.0924, 0.4879, 0.1394], ["H", "4a", 0.1296, 0.1274, 0.2338], ["H", "4a", 0.1415, 0.1841, 0.6561], ["H", "4a", 0.1656, 0.3061, 0.6683], ["H", "4a", 0.2024, 0.4274, 0.3629], ["H", "4a", 0.2683, 0.1592, 0.4462], ["H", "4a", 0.3108, 0.2749, 0.4748], ["H", "4a", 0.351, 0.1031, 0.1195], ["H", "4a", 0.3802, 0.2753, 0.1379], ["H", "4a", 0.4391, 0.0927, 0.9759], ["H", "4a", 0.4533, 0.4716, 0.4168], ["H", "4a", 0.4685, 0.2648, 0.9943], ["H", "4a", 0.477, 0.4494, 0.6203], ["H", "4a", 0.4994, 0.13, 0.463], ["O", "4a", 0.0013, 0.1737, 0.965], ["O", "4a", 0.2558, 0.0366, 0.8071], ["O", "4a", 0.3168, 0.3888, 0.841], ["N", "4a", 0.2706, 0.2164, 0.798]]}}, "values": {"formation_energy_eV_per_atom": -0.25, "energy_above_hull_meV_per_atom": 159, "cohesive_energy_eV_per_atom": 4.89, "band_gap_eV": 3.93, "gap_is_direct": true, "least_direct_gap_eV": 3.93, "density_g_per_cm3": 1.38, "volume_Å3_per_atom": 8.76, "magnetic_order": "none", "covalent_groups_of_non_metals_per_formula_unit": {"C13H15NO3": 1}, "dimensions_of_bonding": 0, "is_polar": true, "nearest_neighbours_Å": {"C–H": 1.08, "C–O": 1.21, "C–N": 1.38, "C–C": 1.39}, "neighbours": {"C1": "3 H at 1.09 Å and 1 O at 1.43 Å", "C2, C4, C5 and C6": "1 H at 1.08 to 1.09 Å and 2 C at 1.39 to 1.40 Å (C–C–C 119 to 121°)", "C3": "1 O at 1.36 Å and 2 C at 1.40 Å", "C7": "3 C (1 at 1.39, 1 at 1.40 and 1 at 1.50 Å)", "C8": "2 H at 1.09 Å (109° apart), 1 N at 1.45 Å and 1 C at 1.53 Å (N–C–C 111°)", "C9, C12 and C13": "2 H at 1.09 Å (108 to 109° apart) and 2 C at 1.50 to 1.53 Å (C–C–C 105 to 111°)", "C10 and C11": "1 O at 1.21 to 1.22 Å, 1 N at 1.38 to 1.39 Å and 1 C at 1.51 Å", "H1, H2, H3, H4, H5, H6, H7, H8, H9, H10, H11, H12, H13, H14 and H15": "1 C at 1.08 to 1.09 Å", "O1": "2 C at 1.36 and 1.43 Å (117° apart)", "O2 and O3": "1 C at 1.21 to 1.22 Å", "N": "3 C (1 at 1.38, 1 at 1.39 and 1 at 1.45 Å)"}, "lowest_mixture_of_other_formulas": [{"formula": "C", "share_of_atoms": 0.359}, {"formula": "CH4", "space_group": "I-43m", "share_of_atoms": 0.234, "formation_energy_eV_per_atom": -0.258, "structure_is_from": "the Materials Project"}, {"formula": "NH3·H2O", "space_group": "Pbca", "share_of_atoms": 0.219, "formation_energy_eV_per_atom": -0.675}, {"formula": "H2O", "space_group": "R-3", "share_of_atoms": 0.188, "formation_energy_eV_per_atom": -1.067, "structure_is_from": "the Materials Project"}], "energy_above_that_mixture_meV_per_atom": 159}, "measured": ["Measured at an unlisted temperature: a = 12.872 Å, b = 12.588 Å, c = 7.452 Å and β = 90.83° (Fatima et al., Acta Crystallographica E, 2013; COD 2238567). The relaxed volume is 7.2% smaller. In the measured cell, the relaxed fractional coordinates put the farthest atom 0.42 Å from its measured place."], "notes_on_the_results": {"notes": ["DFT reaches this structure both by itself and after a learned potential has taken the relaxation's first steps. No distortion of lower symmetry was looked for, except any that an order of spins or orbitals brings, so the crystal may be unstable against one.", "Its volume ends 7% smaller than in the measured structure from which it began. The calculation leaves out thermal and zero-point expansion.", "The strongest bonds, judged by their lengths, form separate C₁₃H₁₅O₃N groups, and the shortest contact between those is H–H at 2.09 Å. Between atoms other than H it is C–O at 3.31 Å.", "No moments survive from a start with parallel spins.", "The band gap is direct, at the zone-boundary point k = (1, 0, 0). The conduction bands are as low at a point near k = (0.58, 0, 0.17), to within 0.01 eV. Here k is in the reciprocal axes of the conventional cell."]}, "run_times": {"relaxation_and_ground_state": ["The learned potential PET-MAD, first guess at the structure, which DFT may not use (64 atoms): 58 s on 4 vCPUs (AMD EPYC).", "r²SCAN+rVV10 single point, 2 runs (64 atoms, 16 k-points, spin-polarised): 11 to 13 s each on 16 vCPUs (AMD EPYC).", "r²SCAN+rVV10 relaxation, 4 runs (64 atoms): from 7 s (12 k-points, 3 steps) to 29 s (12 k-points, 14 steps) on 16 vCPUs, summing to 84 s.", "r²SCAN+rVV10 single point with band energies, 2 runs (64 atoms, 16 k-points): 18 s (bands at 16 k-points) and 39 s (bands at 52 k-points) on 16 vCPUs (Intel Xeon).", "Together these used 48 vCPU-minutes."]}}